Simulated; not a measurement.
{"formula": "VFeCoZn", "space_group": "F-43m", "property": "relaxed structure and formation energy", "method": {"name": "r²SCAN", "program": "dft", "known_error": "On magnetic metals in our tests, it missed measured formation enthalpies by 0.08 eV per atom and volumes by 2% on average. Its competing phases and elements may have used any of our builds. Put on one zero, their energies agreed within 0.13 meV per atom in nine of ten, but about one magnetic run in fifty ended in another state."}, "notes": ["A learned potential took the relaxation's first steps, and DFT finished it. No distortion of lower symmetry was looked for, except any that an order of spins or orbitals brings, so the crystal may be unstable against one.", "The hull is built from a list of measured and predicted phases of these elements, in the same method. Most of those were relaxed by a learned potential and then loosely by DFT, which in a few left the potential's cell as it was.", "In our tests the cohesive energies of 22 transition metals missed by 0.4 eV per atom on average, and a compound carries its elements' errors in proportion.", "The states at the Fermi level are averaged over about 0.1 eV.", "Our list of phases has no other structure of this formula, so none was compared.", "r²SCAN puts the magnetic metals Cr, Fe and Co too low in energy beside many of their compounds, so one that has been made can seem unstable, most of all where that element is among its competing phases. In our tests, the formation energies of CoSb, Co₂P, Zr₂Co, HfCo₂, FeGe, FeSi and Cr₃Si lay about 0.1 to 0.2 eV per atom above measured ones, but those of Pt's alloys with Cr or Fe (CrPt₃, FePt, FePt₃ and Fe₃Pt) lay about as far below.", "r²SCAN can give a metal moments that are too large, or that the real one lacks, and can choose the wrong order."], "caution": "Some of these results are doubtful; see the notes after them.", "values": {"formation_energy_eV_per_atom": -0.058, "energy_above_hull_meV_per_atom": 110, "cohesive_energy_eV_per_atom": 3.94, "band_gap_eV": 0.0, "states_at_fermi_level_per_eV_per_atom": 0.4, "unenhanced_sommerfeld_coefficient_mJ_per_K2_per_mol_of_atoms": 0.94, "density_g_per_cm3": 8.07, "volume_Å3_per_atom": 11.89, "magnetic_order": "antiferromagnetic", "kind_of_order_is_decided_in_this_method": true, "net_moment_μB_per_formula_unit": 0.0, "dimensions_of_bonding": 3, "is_polar": false, "nearest_neighbours_Å": {"Fe–Zn": 2.49, "V–Co": 2.49, "V–Fe": 2.49}, "neighbours": {"V": "4 Fe at 2.49 Å, 4 Co at 2.49 Å and 6 Zn at 2.88 Å", "Fe": "4 V at 2.49 Å, 4 Zn at 2.49 Å and 6 Co at 2.88 Å", "Co": "4 V at 2.49 Å, 4 Zn at 2.49 Å and 6 Fe at 2.88 Å", "Zn": "4 Fe at 2.49 Å, 4 Co at 2.49 Å and 6 V at 2.88 Å"}, "lowest_mixture_of_other_formulas": [{"formula": "FeCo", "space_group": "Pm-3m", "share_of_atoms": 0.429, "formation_energy_eV_per_atom": -0.219, "structure_is_from": "the Materials Project"}, {"formula": "VZn2", "space_group": "I4/mmm", "share_of_atoms": 0.375, "formation_energy_eV_per_atom": -0.12, "structure_is_from": "Alexandria"}, {"formula": "V3Co", "space_group": "Pm-3n", "share_of_atoms": 0.143, "formation_energy_eV_per_atom": -0.16, "structure_is_from": "the Materials Project"}, {"formula": "VFe2", "space_group": "I4/mmm", "share_of_atoms": 0.054, "formation_energy_eV_per_atom": -0.127, "structure_is_by_analogy": true}], "energy_above_that_mixture_meV_per_atom": 110}, "structure": {"cell": {"a": 5.751}, "sites": [["V", "4a", 0, 0, 0], ["Fe", "4c", 0.25, 0.25, 0.25], ["Co", "4d", 0.75, 0.75, 0.75], ["Zn", "4b", 0.5, 0.5, 0.5]], "relaxed_in": "r²SCAN", "before_relaxation": {"source": "a calculated one from the Open Quantum Materials Database", "space_group": "F-43m", "cell": {"a": 5.682}, "sites": [["V", "4a", 0, 0, 0], ["Fe", "4c", 0.25, 0.25, 0.25], ["Co", "4d", 0.75, 0.75, 0.75], ["Zn", "4b", 0.5, 0.5, 0.5]]}}, "notes_on_the_results": {"notes": ["The formation energy is relative to bcc V, ferromagnetic bcc Fe, ferromagnetic fcc Co (lower in r²SCAN than its usual form) and hcp Zn.", "In its magnetic order, a distortion strains the crystal by up to 1.7%, which is averaged out in the structure that is given."]}, "run_times": {"relaxation_and_ground_state": ["The learned potential PET-OMat, first guess at the structure, which DFT may not use (4 atoms): 7 s on 4 vCPUs (AMD EPYC).", "r²SCAN single point, 2 runs (4 atoms, spin-polarised): 17 s (1,024 k-points, light settings) and 42 s (6×6×6 k-mesh) on 4 vCPUs (AMD EPYC).", "r²SCAN relaxation, 2 runs (4 atoms, 9×9×9 k-mesh, spin-polarised, 7 steps): 17 to 18 s each on 4 vCPUs (AMD EPYC).", "r²SCAN relaxation, 3 runs (spin-polarised): from 15 s (8 atoms, 392 k-points, 6 steps) to 22 s (4 atoms, 17×17×17 k-mesh, 5 steps) on 16 vCPUs (AMD EPYC), summing to 53 s.", "r²SCAN single point, 18 runs: from 6 s (4 atoms, 1,024 k-points, light settings) to 36 s (8 atoms, 512 k-points, spin-polarised, light settings) on 4 vCPUs (AMD EPYC), summing to 5.3 min.", "r²SCAN single point with band energies (8 atoms, 864 k-points, bands at 205 k-points, spin-polarised): 22 s on 16 vCPUs (AMD EPYC).", "Together these used 48 vCPU-minutes."]}}